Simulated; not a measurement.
{"formula": "InAl3P4", "space_group": "P-43m", "property": "a dopant's or impurity's charge states, levels and formation energy", "of": {"defect": "interstitial Fe"}, "series": ["Guests between the atoms in InAl3P4 (P-43m)", "Fe between the atoms in different crystals"], "results": {"r²SCAN": {"method": {"name": "r²SCAN supercell at one k-point, searched from several starting structures in PBEsol, corrected for its size, and set against HSE06's band edges, with the energies of the states that are stable or nearly so from a larger supercell of 96 atoms", "program": "VASP 6.6.1 for the supercells and the alignment of the band edges, and our DFT code for the host's permittivities, gap in HSE06 and competing phases, with our own scripts for the search, the relaxations and the size correction", "known_error": "As it's run here, against 10 measured levels of interstitials (all in Si or Ge), this method was 0.08 eV off on average, or 7% of the gap (18% at worst), where guessing mid-gap is 27% off. Any that it didn't find in the gap (2) count as at its edge. That passed our mark. The tests of the method as it's run here weren't blind: the calculation, and our rules for which values count, were refined after results on those cases had been seen, though nothing was fitted to them. Formation energies were checked only for 8 interstitial 3d metals in Si, and were 0.43 eV (16%) from measured ones on average, and mostly too low.", "formation_energies": "They are VASP's, all shifted by under 0.01 eV, which is our DFT code's difference from it on single points at a charge of +1, each with its own elements. That is because VASP's PAW files here are lighter."}, "values": {"host_band_gap_in_HSE06_eV": 2.4, "stable_charges": [3, 2, 1, 0], "transition_levels": [{"charges": "+3/+2", "above_valence_band_eV": 0.09, "below_conduction_band_eV": 2.31}, {"charges": "+2/+1", "above_valence_band_eV": 0.75, "below_conduction_band_eV": 1.65}, {"charges": "+1/0", "above_valence_band_eV": 1.65, "below_conduction_band_eV": 0.75}], "formation_energy_with_fermi_level_at_valence_band_top_eV": {"+3": 0.01, "+2": 0.1, "+1": 0.85, "0": 2.5, "-1": 5.14, "-2": 8.25}, "formation_energy_with_fermi_level_in_mid_gap_eV": 2.05, "growth_for_these_energies": {"favours_the_defect": "most", "chemical_potentials_from_elements_at_0_K_eV": {"Fe": -0.14}, "in_equilibrium_with": ["the phases into which the crystal would decompose, in its place", "elemental In", "solid InP from the Materials Project", "solid FeP from the Materials Project"]}, "unpaired_electrons": {"+3": 5, "+2": 4, "+1": 3, "0": 2}, "capture_of_a_carrier": {"charge_before": 2, "captures": "electron", "zero_phonon_line_eV": 1.65, "relaxation_energy_eV": 0.15, "mean_phonon_energy_meV": 39, "huang_rhys_factor": 3.8, "classical_barrier_to_nonradiative_capture_eV": 3.78, "emission_peak_if_radiative_eV": 1.5, "emission_width_at_300_K_eV": 0.22}}, "bader_charges": {"method": "Bader's partition of r²SCAN's density in our DFT code, on VASP's structures and spins, in units of e. They are usually much smaller than formal charges.", "by_the_cell's_charge": {"+3": {"guest": 0.84, "nearest_neighbours": [{"element": "P", "count": 4, "mean_charge": -1.76, "in_the_perfect_crystal": -1.89}]}, "+2": {"guest": 0.7, "nearest_neighbours": [{"element": "P", "count": 4, "mean_charge": -1.85, "in_the_perfect_crystal": -1.89}]}, "+1": {"guest": 0.42, "nearest_neighbours": [{"element": "Al", "count": 1, "mean_charge": 2.19, "in_the_perfect_crystal": 2.2}, {"element": "P", "count": 4, "mean_charge": -1.9, "in_the_perfect_crystal": -1.89}]}, "0": {"guest": -0.02, "nearest_neighbours": [{"element": "Al", "count": 3, "mean_charge": 2.19, "in_the_perfect_crystal": 2.2}, {"element": "P", "count": 4, "mean_charge": -1.9, "in_the_perfect_crystal": -1.89}]}}}, "second_code": {"method": "Our DFT code repeated the stable states in r²SCAN as single points on VASP's structures and spins, with its own PAW files and its own energies of the elements. It then searched each for a lower electronic state, with the spin free and the atoms held. The structures, the band edges, any change in a larger supercell and any hydrogen-like estimate are taken from the first calculation, so those aren't checked.", "levels_above_valence_band": {"(+3/+2)": {"VASP_eV": 0.09, "dft_eV": 0.09, "difference_as_percent_of_the_gap": -0.1}, "(+2/+1)": {"VASP_eV": 0.75, "dft_eV": 0.76, "difference_as_percent_of_the_gap": 0.5}, "(+1/0)": {"VASP_eV": 1.65, "dft_eV": 1.66, "difference_as_percent_of_the_gap": 0.2}}, "formation_energy_from_the_elements_in_mid_gap": {"VASP_eV": 1.92, "dft_eV": 1.91, "difference_as_percent": -0.2}, "search_by_charge": {"+3": "It found no state more than 0.05 eV lower.", "+2": "It found no state more than 0.05 eV lower.", "+1": "It found no state more than 0.05 eV lower.", "0": "It found no state more than 0.05 eV lower."}}}, "HSE06": {"method": {"name": "HSE06 supercell at one k-point, with the atoms relaxed from where r²SCAN left them after a search in PBEsol, and corrected for its size, with r²SCAN's changes of energy in a larger supercell of 96 atoms", "program": "Our DFT code, after the semilocal runs in VASP 6.6.1, with our own scripts for the search, the relaxations and the size correction", "known_error": "As it's run here, against 9 measured levels of interstitials (all in Si or Ge), this method was 0.13 eV off on average, or 12% of the gap (28% at worst), where guessing mid-gap is 26% off. Any that it didn't find in the gap (2) count as at its edge. That missed our pass mark, since it lacked over a fifth of the levels. It gave no value for 1 more. The tests of the method as it's run here weren't blind: the calculation, and our rules for which values count, were refined after results on those cases had been seen, though nothing was fitted to them."}, "values": {"host_band_gap_eV": 2.4, "stable_charges": [2, 1, 0], "transition_levels": [{"charges": "+2/+1", "above_valence_band_eV": 0.83, "below_conduction_band_eV": 1.57}, {"charges": "+1/0", "above_valence_band_eV": 2.02, "below_conduction_band_eV": 0.38}], "capture_of_a_carrier": {"charge_before": 2, "captures": "electron", "zero_phonon_line_eV": 1.57, "relaxation_energy_eV": 0.14, "mean_phonon_energy_meV": 41, "huang_rhys_factor": 3.5, "classical_barrier_to_nonradiative_capture_eV": 3.61, "emission_peak_if_radiative_eV": 1.43, "emission_width_at_300_K_eV": 0.22}}}, "DD-RSH-CAM": {"method": {"name": "DD-RSH-CAM supercell at one k-point, with the atoms relaxed from where r²SCAN left them after a search in PBEsol, and corrected for its size, with r²SCAN's changes of energy in a larger supercell of 96 atoms", "program": "Our DFT code, after the semilocal runs in VASP 6.6.1, with our own scripts for the search, the relaxations and the size correction", "known_error": "As it's run here, against 9 measured levels of interstitials (all in Si or Ge), this method was 0.23 eV off on average, or 20% of the gap (54% at worst), and mostly too high, where guessing mid-gap is 26% off. Any that it didn't find in the gap (2) count as at its edge. That missed our pass mark, since it lacked over a fifth of the levels. It gave no value for 1 more. The tests of the method as it's run here weren't blind: the calculation, and our rules for which values count, were refined after results on those cases had been seen, though nothing was fitted to them."}, "values": {"host_band_gap_eV": 2.55, "stable_charges": [2, 1, 0], "transition_levels": [{"charges": "+2/+1", "above_valence_band_eV": 1.62, "below_conduction_band_eV": 0.93}, {"charges": "+1/0", "above_valence_band_eV": 2.46, "below_conduction_band_eV": 0.09}]}}}, "formation_energy_from_the_elements_in_mid_gap": {"about": "The guest comes from its element at 0 K, and any atom that it replaces returns to its own, so no compound limits their chemical potentials. The Fermi level is in the middle of HSE06's gap, and each method has its own lowest charge there. The elements have r²SCAN's structures and magnetic orders in each method, but for weak moments and moves worth under 0.05 eV, and any change that r²SCAN found in a larger supercell is added in each. Unless it's noted otherwise, the r²SCAN and rev-vdW-DF2 values are VASP's, shifted by our DFT code's difference from it on single points in r²SCAN. The HSE06 value comes from the same code and supercells as its levels, with no dispersion forces. The rev-vdW-DF2 value comes from single points in VASP on r²SCAN's structures and spins, at each charge within 0.5 eV of the lowest in r²SCAN. HSE06's and rev-vdW-DF2's formation energies haven't been checked against measurements. HSE06's value rests on elemental Fe, and a hybrid is poorly suited to a magnetic metal.", "r²SCAN": {"program": "VASP, shifted towards our DFT code", "charge": 1, "energy_eV": 1.91}, "HSE06": {"program": "our DFT code", "charge": 1, "energy_eV": 1.49, "by_charge_with_fermi_level_at_valence_band_top_eV": {"+2": -0.54, "+1": 0.29, "0": 2.31}}, "rev-vdW-DF2": {"program": "VASP, shifted towards our DFT code", "charge": 1, "energy_eV": 2.15}, "agreement": {"on_the_sign": "they agree", "spread_eV": 0.66, "spread_as_percent_of_the_mean_size": 36}}, "explaining_quantities": {"about": "These are for the first supercell, and the charges that came out stable, except those whose energy is only an estimate. Each functional relaxes from the last one's structure, and stops once it's predicted to gain under 8 meV more (16 in r²SCAN, after its first step), so distances may be a few hundredths of an Å off its own minimum, or still the last one's. One k-point can split bonds that should be equal, by as much as 6% for a soft centre in a narrow gap, and so a splitting of that size doesn't show a real distortion. A guest's move off its site may be false too. Orbitals are Kohn–Sham ones at the supercell's one k-point, which misses the band edges, and count from that functional's own valence-band top with no correction for the cell's charge, so they aren't transition levels. The nearest atoms needn't all be bonded.", "host_band_edges_on_r²SCAN's_structure_with_the_mean_potentials_aligned": {"r²SCAN": {"valence_band_top_eV": 0.0, "conduction_band_bottom_eV": 2.06}, "HSE06": {"valence_band_top_eV": -0.28, "conduction_band_bottom_eV": 2.12}}, "host_static_permittivity_in_r²SCAN_principal_values": [10.2, 10.2, 10.2], "r²SCAN": {"moments_and_shares": "within VASP's atomic spheres", "by_charge": {"+3": {"nearest_atoms_Å": {"P": [2.31, 2.31, 2.32, 2.32]}, "largest_move_of_a_host_atom_Å": 0.15, "the_cell's_moment_μB": 5, "moment_on_the_guest_μB": 3.33, "highest_filled_orbital": {"eV": -0.54, "percent_on_the_guest": 4}, "lowest_empty_orbital": {"eV": 0.49, "percent_on_the_guest": 74}}, "+2": {"nearest_atoms_Å": {"P": [2.33, 2.33, 2.35, 2.37], "Al": [2.85, 2.87, 2.87, 2.89, 2.89, 2.9]}, "largest_move_of_a_host_atom_Å": 0.13, "the_cell's_moment_μB": 4, "moment_on_the_guest_μB": 3.06, "highest_filled_orbital": {"eV": 0.35, "percent_on_the_guest": 80}, "lowest_empty_orbital": {"eV": 0.9, "percent_on_the_guest": 79}}, "+1": {"nearest_atoms_Å": {"P": [2.28, 2.3, 2.44, 2.47], "Al": [2.57, 2.81, 2.83]}, "largest_move_of_a_host_atom_Å": 0.14, "the_cell's_moment_μB": 3, "moment_on_the_guest_μB": 2.61, "highest_filled_orbital": {"eV": 0.77, "percent_on_the_guest": 75}, "lowest_empty_orbital": {"eV": 1.77, "percent_on_the_guest": 74}}, "0": {"nearest_atoms_Å": {"P": [2.3, 2.31, 2.31, 2.69], "Al": [2.51, 2.52, 2.54]}, "largest_move_of_a_host_atom_Å": 0.13, "the_cell's_moment_μB": 2, "moment_on_the_guest_μB": 2.01, "highest_filled_orbital": {"eV": 1.15, "percent_on_the_guest": 79}, "lowest_empty_orbital": {"eV": 2.27, "percent_on_the_guest": 58}}}}, "HSE06": {"moments_and_shares": "Hirshfeld's and Voronoi's, in our DFT code", "by_charge": {"+2": {"nearest_atoms_Å": {"P": [2.34, 2.35, 2.39, 2.39], "Al": [2.86, 2.86, 2.87, 2.89, 2.9, 2.91]}, "largest_move_of_a_host_atom_Å": 0.14, "the_cell's_moment_μB": 4, "moment_on_the_guest_μB": 3.26, "highest_filled_orbital": {"eV": -0.38, "percent_on_the_guest": 32}, "lowest_empty_orbital": {"eV": 1.83, "percent_on_the_guest": 49}}, "+1": {"nearest_atoms_Å": {"P": [2.3, 2.31, 2.46, 2.49], "Al": [2.58, 2.82, 2.83]}, "largest_move_of_a_host_atom_Å": 0.15, "the_cell's_moment_μB": 3, "moment_on_the_guest_μB": 2.68, "highest_filled_orbital": {"eV": 0.54, "percent_on_the_guest": 48}, "lowest_empty_orbital": {"eV": 2.51, "percent_on_the_guest": 16}}, "0": {"nearest_atoms_Å": {"P": [2.31, 2.32, 2.32, 2.71], "Al": [2.5, 2.51, 2.53]}, "largest_move_of_a_host_atom_Å": 0.14, "the_cell's_moment_μB": 2, "moment_on_the_guest_μB": 2.18, "highest_filled_orbital": {"eV": 1.3, "percent_on_the_guest": 49}, "lowest_empty_orbital": {"eV": 2.77, "percent_on_the_guest": 4}}}}, "DD-RSH-CAM": {"moments_and_shares": "Hirshfeld's and Voronoi's, in our DFT code", "by_charge": {"+2": {"nearest_atoms_Å": {"P": [2.38, 2.38, 2.41, 2.42], "Al": [2.87, 2.87, 2.87, 2.89, 2.9, 2.91]}, "largest_move_of_a_host_atom_Å": 0.16, "the_cell's_moment_μB": 4, "moment_on_the_guest_μB": 3.55, "highest_filled_orbital": {"eV": -0.55, "percent_on_the_guest": 3}, "lowest_empty_orbital": {"eV": 2.51, "percent_on_the_guest": 17}}, "+1": {"nearest_atoms_Å": {"P": [2.32, 2.33, 2.46, 2.49], "Al": [2.58, 2.83, 2.83]}, "largest_move_of_a_host_atom_Å": 0.16, "the_cell's_moment_μB": 3, "moment_on_the_guest_μB": 2.96, "highest_filled_orbital": {"eV": 0.74, "percent_on_the_guest": 49}, "lowest_empty_orbital": {"eV": 2.82, "percent_on_the_guest": 6}}, "0": {"nearest_atoms_Å": {"P": [2.35, 2.36, 2.36, 2.71], "Al": [2.54, 2.55, 2.56]}, "largest_move_of_a_host_atom_Å": 0.18, "the_cell's_moment_μB": 2, "moment_on_the_guest_μB": 2.79, "highest_filled_orbital": {"eV": 2.01, "percent_on_the_guest": 16}, "lowest_empty_orbital": {"eV": 2.89, "percent_on_the_guest": 4}}}}}, "structure": {"host": {"relaxed_in": "r²SCAN", "relaxed_by": "our DFT code", "cell": {"a": 5.579}, "sites": [["In", "1a", 0, 0, 0], ["Al", "3c", 0, 0.5, 0.5], ["P", "4e", 0.261, 0.261, 0.261]], "starting_structure": "an ordered model of a disordered alloy, made by putting other elements into a structure from the Materials Project or the Crystallography Open Database and relaxing it with the learned potential PET-OMat"}, "defect_in_r²SCAN": {"supercell_vectors_Å": [[-5.579, -5.579, 5.579], [-5.579, 5.579, 5.579], [-5.579, 0.0, -11.159]], "the_16_nearest_atoms_from_the_guest_by_charge_Å": {"+3": [["P", 1.34, 1.33, -1.34], ["P", -1.35, 1.32, 1.34], ["P", 1.33, -1.34, 1.34], ["P", -1.34, -1.34, -1.33], ["Al", -0.01, 2.91, 0.0], ["Al", -0.02, 0.0, -2.91], ["Al", -0.01, -2.91, 0.0], ["Al", 0.01, 0.0, 2.92], ["Al", 2.92, 0.0, 0.02], ["Al", -2.93, 0.0, -0.01], ["P", 1.35, 4.25, 1.36], ["P", -1.36, 4.25, -1.35], ["P", -1.36, 1.35, -4.27], ["P", 1.35, 1.35, 4.27], ["P", 4.27, 1.35, 1.36], ["P", 1.34, -1.35, -4.28]], "+2": [["P", 1.32, -1.35, 1.36], ["P", 1.33, 1.38, -1.33], ["P", -1.39, -1.34, -1.34], ["P", -1.37, 1.36, 1.37], ["Al", -0.03, 0.0, -2.85], ["Al", 2.87, 0.02, 0.01], ["Al", -0.02, -2.87, 0.0], ["Al", -0.02, 0.04, 2.89], ["Al", -2.89, 0.01, 0.01], ["Al", -0.02, 2.9, 0.03], ["P", 4.25, -1.34, -1.33], ["P", 1.31, -1.33, -4.26], ["P", -1.36, 1.35, -4.23], ["P", 4.25, 1.36, 1.37], ["P", 1.33, -4.27, -1.33], ["P", -1.37, 4.26, -1.33]], "+1": [["P", 1.1, 1.45, -1.38], ["P", 1.11, -1.4, 1.44], ["P", -1.61, -1.3, -1.29], ["P", -1.57, 1.34, 1.35], ["Al", 2.57, 0.02, 0.03], ["Al", -0.26, 0.04, -2.8], ["Al", -0.24, -2.82, 0.03], ["Al", -0.24, 0.02, 2.88], ["Al", -0.25, 2.89, 0.01], ["Al", -3.11, 0.03, 0.03], ["P", 4.0, -1.31, -1.31], ["P", 4.0, 1.36, 1.36], ["P", 1.08, -1.31, -4.21], ["P", 1.09, -4.23, -1.32], ["P", 1.09, 4.27, 1.38], ["P", 1.1, 1.38, 4.28]], "0": [["P", -1.72, -1.07, -1.08], ["P", 1.1, 1.73, -1.07], ["P", 1.1, -1.07, 1.74], ["Al", -0.21, -2.49, 0.24], ["Al", -0.23, 0.25, -2.49], ["Al", 2.51, 0.25, 0.25], ["P", -1.54, 1.56, 1.56], ["Al", -3.11, 0.27, 0.26], ["Al", -0.24, 3.13, 0.27], ["Al", -0.24, 0.27, 3.14], ["P", 1.09, -1.06, -3.97], ["P", 1.09, -3.97, -1.07], ["P", 3.99, -1.06, -1.06], ["In", 2.56, -2.53, -2.53], ["P", -1.55, -3.97, 1.57], ["P", -1.57, 1.59, -3.96]]}}}, "notes": {"on all the methods": ["Charges from +4 to −2 were calculated, in a supercell of 48 atoms whose images lie 9.7 Å apart. There, at one mean-value k-point, away from Γ, VASP relaxed 193 defect structures with PBEsol, and then, with r²SCAN, the best at each charge that the defect held. A relaxation stops, often at its first step in the second functional, once it is predicted to gain under 4 meV more in the first or 8 meV in the second (16 after its first step), and that gain is counted. One that runs out of steps may have up to 50 meV left. The size correction (after Kumagai and Oba) uses a static permittivity of 10.2. Of the structures in PBEsol, 120 began from random places, at charges of +3, +2, +1, 0 and −1. An earlier best structure at each such charge was also relaxed further in PBEsol, towards a tolerance of 0.2 meV. Where PBEsol left other forms near the best there, the lowest few were relaxed in r²SCAN too. Last, eight in PBEsol began from the best structure of a nearby charge. That stage, with its finds carried to nearby charges, lowered the first supercell's own state by 0.16 eV at +2. Since the first supercell's size can decide between close structures, one more of them, at a charge of +1, was relaxed in r²SCAN in a larger one too. No clearly lower state came of that.", "Only its likeliest places and some random ones were calculated, so a lower one may have been missed.", "A guest that takes a host atom's site, and leaves that atom between the others, can count as this defect too, but the search often misses such forms. The values aren't compared with those of the two as separate defects, which may cost less.", "Only the nearest neighbours are listed, so longer bonds may be left out.", "Every value leaves out spin–orbit coupling, which in r²SCAN narrows the host's gap by 0.04 eV (2%).", "The host was relaxed with its symmetry kept. On a coarser k-mesh that both codes took, VASP's gap with the supercell's PAW files differs from our DFT code's in HSE06 by +0.001 eV (+0.1%), and in DD-RSH-CAM by +0.004 eV (+0.1%).", "DD-RSH-CAM's share of exact exchange comes from the electronic permittivity in r²SCAN, and wasn't made self-consistent. Fitted to the screening in the random-phase approximation on r²SCAN's bands, its inverse range is 1.23 Å⁻¹.", "The search can still miss a lower structure. In 91 settled defects of a random sample, twelve further random starting structures at each charge that they held lowered the least energy at some Fermi level by over 0.1 eV in 11, in r²SCAN's first supercell. The median of those falls was 0.4 eV (17% of the gap), and the largest 1.9 eV. Counting unstable charges too, 27 of 424 states fell by over 0.1 eV. This record's search had one more round than was tested there, and how often that still misses a structure wasn't measured.", "At a charge of +2, the search's last stage replaced its earlier state, for a gain of under 0.5 eV. That earlier state could still be the lower in a larger supercell or a hybrid.", "To scale any error here, 0.1 eV is 4.2% of this crystal's gap in HSE06. The tests and other runs of ours that the methods' notes cite mostly used earlier builds of the programs."], "on r²SCAN": ["Aligned by the mean electrostatic potential, HSE06's valence-band top lies 0.28 eV below r²SCAN's, and its conduction-band bottom 0.06 eV above r²SCAN's, whose gap is 2.06 eV with the supercell's settings. Unless it is said below, a deep level stays put while those edges move, so its depth changes by that edge's shift.", "With r²SCAN, VASP also relaxed the states that are stable or nearly so in a larger supercell, of 96 atoms whose images lie 13.7 Å apart, and corrected them likewise. That changed their energies by −0.16 eV at +3, −0.06 eV at +2, +0.02 eV at +1, +0.04 eV at 0 and +0.06 eV at −1. The results include those changes, while the structures and the relaxation that follows a capture are the first cell's. Any other charge takes the change of the nearest one that was repeated. Counting from the valence-band top, the first cell alone gave (+2/+1) at 0.68 eV; (+1/0) at 1.63 eV.", "No negative state was found to be stable in the gap (though the crossing (0/−1) lies only 0.24 eV inside the conduction band).", "At a charge of +2, with four unpaired electrons and 88% of the atoms' spin on one Fe, it has 4 P at 2.33 to 2.37 Å. At a charge of +1, with three unpaired electrons and 94% of the atoms' spin on one Fe, it has 4 P at 2.28 to 2.47 Å and 1 Al at 2.57 Å. At a charge of +3, with five unpaired electrons and 81% of the atoms' spin on one Fe, it has 4 P at 2.31 Å. At a charge of 0, with two unpaired electrons and 97% of the atoms' spin on one Fe, it has 4 P at 2.30 to 2.69 Å and 3 Al at 2.51 to 2.54 Å.", "These energies put the crystal 12 meV per atom above its competing phases of other formulas, which is within the functional's error, so it is taken as level with them, which narrows the chemical potentials' range or fixes them. From its element at 0 K, whatever else that would form, it costs 0.14 eV less.", "At a charge of +2 the defect can capture an electron from the conduction-band bottom, which frees 1.65 eV. The atoms then move, by 2.3 amu^½ Å in mass-weighted distance, and give 0.15 eV to phonons, so the emission peaks at 1.50 eV. Of that relaxation, 0.05 eV is the correction for the cell's size, mostly for the ions' polarisation beyond it. The motion and its forces are only those within the cell. By the forces that set off that motion, the phonons' mean energy is 39 meV, and so the Huang–Rhys factor is 3.8. That makes the band 0.18 eV wide at half its height in the cold, and 0.22 eV at 300 K. The two states' parabolas cross 3.8 eV up, which is the classical barrier to capture without light. Any error in HSE06's gap passes into these energies. Stiff modes rule the phonons' mean energy, so the Huang–Rhys factor is a lower bound. This isn't the light of a transition within Fe's own d or f shells, which wasn't calculated. In our tests of an earlier version of this method in GaN, emission peaks were 0.15 to 0.9 eV too low, or 4 to 26% of its gap.", "Where Fe has a partly filled d or f shell, its levels are less sure, since r²SCAN misplaces such a shell. That near the valence-band top, and at so high a charge, (+3/+2) may not lie in the gap at all, given the error of the correction for the cell's size.", "No formation energy is given at a charge of +4, where the spin that lay lowest in PBEsol had some of its charge in a band, so that the one that was kept may be an excited state.", "The size correction reaches 1.8 eV in the first supercell, so the energy at a charge of +3 is less sure. The level (+3/+2) lies inside r²SCAN's own valence band, and would leave the gap if it moved with that edge to HSE06's. HSE06 often makes so wide a gap too narrow, by a few tenths of an eV or, in the widest, by over 2 eV, so levels may lie further from one edge or both than is given, and one just inside the true gap may be missed. The edges' error also passes into the formation energies of charged states, and of those with a shallow or localised carrier.", "The chemical potentials rest on energies at 0 K in r²SCAN, by our DFT code, of the elements, the host and any competing phases, each relaxed within its symmetry and searched for lower magnetic states in small cells. Those phases were picked from lists of known and predicted crystals by earlier calculations and learned potentials' estimates, so one may have been missed. Unmeasured cells that seem to be only the host with a little of the guest weren't counted."], "on HSE06": ["Our DFT code then relaxed the perfect cell and nine of the defect's structures in HSE06, on the same lattice. The perfect cell's atoms moved by up to 0.01 Å, which gained 0.00 eV, and the defect's structures were given the same moves beforehand. The valence-band top and the gap of 2.40 eV are HSE06's by our DFT code for the crystal's own cell, whose atoms were relaxed likewise, but on a k-mesh and with its symmetry kept. That hardly changed the gap.", "At each structure's end our DFT code searched for a lower electronic state, with the net spin free. The atoms were held in that search, so it can miss a state that is lower only once they have moved. At a charge of −2 the state that counts is that search's, with opposed moments and no net spin, and lies 0.49 eV below the state with no net spin from which the search began, which is part of its gain on relaxing.", "With r²SCAN, VASP also relaxed the states that are stable or nearly so in a larger supercell, of 96 atoms whose images lie 13.7 Å apart, and corrected them likewise. That changed their energies by −0.16 eV at +3, −0.06 eV at +2, +0.02 eV at +1, +0.04 eV at 0 and +0.06 eV at −1. HSE06 wasn't run in that cell, and its energies at those charges are given the same changes. Any other charge takes the change of the nearest one that was repeated.", "As the Fermi level rises through the gap, the defect's charge goes from +2 to +1, then 0. (+2/+1) lies 0.83 eV above the valence-band top and 1.57 eV below the conduction-band bottom. (+1/0) lies 2.02 eV above the valence-band top and 0.38 eV below the conduction-band bottom. No negative state was found to be stable in the gap (though the crossing (0/−1) lies only 0.36 eV inside the conduction band).", "Counting from the valence-band top, the study from r²SCAN's energies, in the same gap, has (+3/+2) at 0.09 eV; (+2/+1) at 0.75 eV; (+1/0) at 1.65 eV.", "At a charge of +2, with four unpaired electrons and 81% of the atoms' spin on one Fe, it has 4 P at 2.34 to 2.39 Å. At a charge of +1, with three unpaired electrons and 89% of the atoms' spin on one Fe, it has 4 P at 2.30 to 2.49 Å and 1 Al at 2.58 Å. At a charge of 0, with two unpaired electrons and 90% of the atoms' spin on one Fe, it has 4 P at 2.31 to 2.71 Å and 3 Al at 2.50 to 2.53 Å.", "In HSE06 some of the charge is in a band at a charge of +4, so that state is left out.", "The defect's own relaxation in HSE06 gained 0.01 eV at +3, 0.02 eV at +2, 0.01 eV at +1, 0.01 eV at 0, 0.03 eV at −1 and 0.50 eV at −2.", "At a charge of +2 the defect can capture an electron from the conduction-band bottom, which frees 1.57 eV. The atoms then move, by 2.2 amu^½ Å in mass-weighted distance, and give 0.14 eV to phonons, so the emission peaks at 1.43 eV. Of that relaxation, 0.05 eV is the correction for the cell's size, mostly for the ions' polarisation beyond it. The motion and its forces are only those within the cell. By the forces that set off that motion, the phonons' mean energy is 41 meV, and so the Huang–Rhys factor is 3.5. That makes the band 0.18 eV wide at half its height in the cold, and 0.22 eV at 300 K. The two states' parabolas cross 3.6 eV up, which is the classical barrier to capture without light. Any error in HSE06's gap passes into these energies. Stiff modes rule the phonons' mean energy, so the Huang–Rhys factor is a lower bound. This isn't the light of a transition within Fe's own d or f shells, which wasn't calculated. This hybrid's light, as it's calculated here, wasn't checked against measurement.", "Where Fe has a partly filled d or f shell, its levels are less sure, since its starting structures and spins come from semilocal functionals, and a hybrid too can misplace such a shell.", "HSE06 often makes so wide a gap too narrow, by a few tenths of an eV or, in the widest, by over 2 eV, so levels may lie further from one edge or both than is given, and one just inside the true gap may be missed."], "on DD-RSH-CAM": ["Our DFT code then relaxed the perfect cell and nine of the defect's structures in DD-RSH-CAM, on the same lattice. The perfect cell's atoms hardly moved. The valence-band top and the gap of 2.55 eV are DD-RSH-CAM's by our DFT code for the crystal's own cell, whose atoms were relaxed likewise, but on a k-mesh and with its symmetry kept. That hardly changed the gap. DD-RSH-CAM's share of exact exchange falls from 100% at short range to 13% at long range, which is the inverse of the crystal's electronic permittivity, and is half way between at 0.4 Å.", "At each structure's end our DFT code searched for a lower electronic state, with the net spin free. The atoms were held in that search, so it can miss a state that is lower only once they have moved. At a charge of −2 it found a state 2.36 eV lower, with a net moment of 2.0 μB, which isn't counted, since a carrier is in a band or a wide orbital there, which gains too much by exchange with itself in so small a cell.", "With r²SCAN, VASP also relaxed the states that are stable or nearly so in a larger supercell, of 96 atoms whose images lie 13.7 Å apart, and corrected them likewise. That changed their energies by −0.16 eV at +3, −0.06 eV at +2, +0.02 eV at +1, +0.04 eV at 0 and +0.06 eV at −1. DD-RSH-CAM wasn't run in that cell, and its energies at those charges are given the same changes. Any other charge takes the change of the nearest one that was repeated.", "No negative state was found to be stable in the gap (though the crossing (0/−1) lies only 0.28 eV inside the conduction band).", "Counting from the valence-band top, the study from r²SCAN's energies, in HSE06's gap of 2.4 eV, has (+3/+2) at 0.09 eV; (+2/+1) at 0.75 eV; (+1/0) at 1.65 eV. That puts (+3/+2) 2.32 eV, (+2/+1) 1.65 eV and (+1/0) 0.75 eV below HSE06's conduction-band bottom.", "At a charge of +2, with four unpaired electrons and 89% of the atoms' spin on one Fe, it has 4 P at 2.38 to 2.42 Å and 5 Al at 2.87 to 2.90 Å. At a charge of +1, with three unpaired electrons and 95% of the atoms' spin on one Fe, it has 4 P at 2.32 to 2.49 Å and 3 Al at 2.58 to 2.83 Å. At a charge of 0, with two unpaired electrons and 78% of the atoms' spin on one Fe, it has 4 P at 2.35 to 2.71 Å and 3 Al at 2.55 Å.", "In DD-RSH-CAM some of the charge is in a band at a charge of +4, so that state is left out.", "The defect's own relaxation in DD-RSH-CAM gained 0.04 eV at +3, 0.08 eV at +2, 0.04 eV at +1, 0.09 eV at 0, 0.17 eV at −1 and 0.14 eV at −2.", "Of that relaxation, 0.05 eV is the correction for the cell's size, mostly for the ions' polarisation beyond it. The motion and its forces are only those within the cell. By the forces that set off that motion, the phonons' mean energy is 35 meV, and so the Huang–Rhys factor is 8.3. That makes the band 0.24 eV wide at half its height in the cold, and 0.31 eV at 300 K. The two states' parabolas cross 1.5 eV up, which is the classical barrier to capture without light. Any error in DD-RSH-CAM's gap passes into these energies. Stiff modes rule the phonons' mean energy, so the Huang–Rhys factor is a lower bound. This isn't the light of a transition within Fe's own d or f shells, which wasn't calculated. This hybrid's light, as it's calculated here, wasn't checked against measurement.", "Where Fe has a partly filled d or f shell, its levels are less sure, since its starting structures and spins come from semilocal functionals, and a hybrid too can misplace such a shell."]}, "run_times": ["HSE06 single point, with a search for lower states, in our DFT code, 2 runs (48 to 49 atoms): 119 to 780 s each on 8 vCPUs (Intel Xeon).", "HSE06 relaxation, with a search for lower states, in our DFT code, 11 runs (48 to 49 atoms): 158 to 1,317 s each on 8 vCPUs (AMD EPYC, Intel Xeon).", "HSE06 band edges of the host in our DFT code, 2 runs (8 atoms): 9 to 11 s each on 16 vCPUs (AMD EPYC).", "HSE06 relaxation of the host's own cell in our DFT code (8 atoms): 13 s on 8 vCPUs (AMD EPYC).", "DD-RSH-CAM single point, with a search for lower states, in our DFT code, 2 runs (48 to 49 atoms): 401 to 613 s each on 8 vCPUs (AMD EPYC, Intel Xeon).", "DD-RSH-CAM relaxation, with a search for lower states, in our DFT code, 11 runs (48 to 49 atoms): 294 to 2,791 s each on 8 vCPUs (AMD EPYC, Intel Xeon).", "DD-RSH-CAM band edges of the host in our DFT code, 2 runs (8 atoms): 11 to 13 s each on 16 vCPUs (AMD EPYC).", "DD-RSH-CAM relaxation of the host's own cell in our DFT code (8 atoms): 36 s on 8 vCPUs (Intel Xeon).", "HSE06 single point of a reference in our DFT code (1 atoms): 43 s on 8 vCPUs (AMD EPYC).", "r²SCAN single point, with a search for lower states, in our DFT code, 5 runs (48 to 49 atoms): 39 to 127 s each on 8 vCPUs (AMD EPYC, Intel Xeon).", "r²SCAN single point of a reference in our DFT code (1 atoms): 4 s on 8 vCPUs (AMD EPYC)."]}